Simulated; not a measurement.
{"formula": "MgNi11", "space_group": "C2/m", "property": "electric field gradients and quadrupole couplings", "method": {"name": "r²SCAN", "program": "our DFT code", "known_error": "In our tests on 74 crystals, none a known magnet or with a U, 83 quadrupole couplings lay typically 10% from the measured ones, but small ones can be far off, and in four salts with nearly degenerate d orbitals Fe's Mössbauer splittings were mostly 1.6 to 3 times too large."}, "notes": ["The gradients are for atoms at rest. Vzz is the tensor's principal value of largest size. A coupling is the size of eQVzz/h, for the isotope's tabulated quadrupole moment Q (Stone, IAEA, INDC(NDS)-0833, 2021). A site's number counts its element's sites in the structure's order.", "The gradients are those of the magnetic state, whose order, uneven filling of the orbitals or slight distortion can give a site a gradient or an asymmetry that the structure's symmetry forbids. Where it makes a site's atoms differ, the largest is given. An NQR line leaves out the hyperfine field of that order, which would split it.", "The remaining notes are on the crystal's structure and ground state.", "r²SCAN can give a metal moments that are too large, or that the real one lacks, and can choose the wrong order."], "caution": "Some of these results are doubtful; see the notes after them.", "structure": {"cell": {"a": 8.613, "b": 4.97, "c": 7.457, "beta": 125.21}, "sites": [["Mg", "2a", 0, 0, 0], ["Ni", "2b", 0, 0.5, 0], ["Ni", "4e", 0.25, 0.25, 0], ["Ni", "4i", 0.1687, 0, 0.6711], ["Ni", "4i", 0.3367, 0, 0.3333], ["Ni", "8j", 0.0853, 0.2534, 0.3403]], "relaxed_in": "r²SCAN", "starting_structure": "a calculated one from the Open Quantum Materials Database"}, "values": {"sites": {"Mg": {"Vzz_1e21_V_per_m2": -0.11, "asymmetry": 0.24, "Vzz_axis": "towards a neighbouring Ni", "isotope": "25Mg", "quadrupole_coupling_size_MHz": 0.524, "highest_NQR_line_MHz": 0.156}, "Ni1": {"Vzz_1e21_V_per_m2": 0.67, "asymmetry": 0.23, "isotope": "61Ni", "quadrupole_coupling_size_MHz": 2.61, "highest_NQR_line_MHz": 1.31}, "Ni2": {"Vzz_1e21_V_per_m2": 1.09, "asymmetry": 0.14, "isotope": "61Ni", "quadrupole_coupling_size_MHz": 4.26, "highest_NQR_line_MHz": 2.14}, "Ni3": {"Vzz_1e21_V_per_m2": -0.27, "asymmetry": 0.46, "isotope": "61Ni", "quadrupole_coupling_size_MHz": 1.05, "highest_NQR_line_MHz": 0.541}, "Ni4": {"Vzz_1e21_V_per_m2": 0.55, "asymmetry": 0.62, "isotope": "61Ni", "quadrupole_coupling_size_MHz": 2.16, "highest_NQR_line_MHz": 1.14}, "Ni5": {"Vzz_1e21_V_per_m2": -0.64, "asymmetry": 0.91, "isotope": "61Ni", "quadrupole_coupling_size_MHz": 2.51, "highest_NQR_line_MHz": 1.42}}}, "ground_state": {"method": "r²SCAN", "program": "our DFT code", "energy_above_hull_meV_per_atom": 43, "magnetic_order": "ferromagnetic"}, "notes_on_the_results": {"notes": ["At Mg, a coarser mesh of k-points changes the gradient by 7%.", "The gradient at Ni1, Ni2, Ni3, Ni4 and Ni5 is less sure than the known error says. In our repeats of gradients over 0.3 × 10²¹ V/m² that passed our other checks, our DFT code's and VASP's sizes differed by over a quarter at 17 of 48 sites of Ni and 12 of 44 of Ir, against 4% of all others.", "At Ni1, Ni2, Ni3, Ni4 and Ni5, a coarser mesh of k-points may change the gradient by up to a quarter, or by 0.04 × 10²¹ V/m² where it is small.", "Where the asymmetry is near 1, Vzz's sign and axis say little."]}, "run_times": {"this_property": ["Our DFT code, r²SCAN single point with electric field gradients, 2 runs (12 atoms, spin-polarised): 1.8 min (675 k-points) and 4.2 min (1,521 k-points) on 16 vCPUs (Intel Xeon)."]}}